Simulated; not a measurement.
{"formula": "MnRh4AuGa2", "space_group": "P4/mmm", "property": "optical response and colour of a metal", "method": {"name": "r²SCAN", "program": "dft", "known_error": "In our tests on 21 metals, its reflectance near 633 nm missed the measured one by 4 percentage points in the median, but by 19 to 28 in copper, TiN and AuAl₂, and in an earlier test by 38 in VN."}, "notes": ["The spectrum is that of independent particles, without local fields or spin–orbit coupling. The free electrons' damping isn't calculated, but taken as 0.1 eV. The transitions between bands are smeared by 0.1 eV, and their lifetimes, which would smooth peaks and dips, are left out.", "A reflectance is a flat surface's at normal incidence, and the colour is that of its mirror reflection in daylight. They and ε are means over polarisations. The film is free-standing and has that mean ε, and the sunlight is AM1.5G. The sphere is far smaller than the wavelength, and a value for a range is a mean over photon energy.", "These are the figures of the magnetic order that is given, and can change much with that order. The plasma energy and colour can be far off if the moments are false.", "The lowest plasmon is taken as the first energy at which ε₁ rises through zero with an ε₂ under 2, or under 5 if that zero is sharp.", "The remaining notes are on the crystal's structure and ground state.", "r²SCAN can give a metal moments that are too large, or that the real one lacks, and can choose the wrong order."], "caution": "The crystal's structure or ground state is in some doubt; see the notes after the results.", "values": {"unscreened_plasma_energy_of_free_electrons_eV": 4.27, "least_unscreened_plasma_energy_over_polarisations_eV": 3.86, "polarisation_of_plasmon_and_onset": "across c", "lowest_plasmon_eV": null, "interband_onset_eV": null, "reflectance_percent": {"450 nm": 52, "550 nm": 53, "633 nm": 53, "650 nm": 53}, "permittivity_at_633_nm": {"ε1": 3.1, "ε2": 21}, "interband_ε2": {"0.5 eV": 38, "0.75 eV": 31, "1 eV": 31, "1.25 eV": 27, "1.5 eV": 24, "2 eV": 21, "3 eV": 14, "5 eV": 7.4}, "colour_CIELAB": {"L*": 78, "a*": -1, "b*": 1, "C*": 1}, "sunlight_absorbed_by_an_opaque_piece_percent": 44, "daylight_through_a_10_nm_film_percent": 21, "width_of_hyperbolic_range_eV": 0.0, "absorption_of_a_small_sphere_in_water_um2_per_um3": {"400 to 700 nm": 14, "700 to 1350 nm": 5.3}, "mean_interband_ε2_from_800_to_2500_nm": 30}, "structure": {"cell": {"a": 4.287, "c": 6.204}, "sites": [["Mn", "1a", 0, 0, 0], ["Rh", "4i", 0, 0.5, 0.2398], ["Au", "1d", 0.5, 0.5, 0.5], ["Ga", "1b", 0, 0, 0.5], ["Ga", "1c", 0.5, 0.5, 0]], "relaxed_in": "r²SCAN", "starting_structure": "a calculated one from the Open Quantum Materials Database"}, "ground_state": {"method": "r²SCAN", "program": "dft", "energy_above_hull_meV_per_atom": 102, "magnetic_order": "ferromagnetic", "kind_of_order_is_decided_in_this_method": false}, "notes_on_the_results": {"notes": ["The free electrons' plasma energy is 4.27 eV (4.5 across c and 3.9 along c). The plasmon is given for light polarised across c, where the crystal conducts best. That polarisation's ε₁ first rises through zero at 1.19 eV, but with an ε₂ of 28 that is too damped to count as a plasmon. That polarisation has no plasmon up to 24 eV.", "For light polarised across c, the ε₂ of the transitions between bands is already over 1 at 0.3 eV, the lowest energy that is looked at, so no onset is given.", "The absorption of a small sphere of it in water has no strong, clear peak between 0.5 and 5 eV, but rises to 56 μm² per μm³ by 5 eV. The sphere's plasmon needs ε₁ near −3.5 and a small ε₂.", "From 0.75 eV to 1.19 eV, ε₁ is negative for one polarisation and positive for another, and that is the widest of several such stretches. But to count as hyperbolic it has to be larger in size than ε₂ in both, and no such range is 0.05 eV wide. Within that stretch it comes nearest at 0.86 eV, where ε is −7.9 + 32i across c and 7.5 + 31i along c.", "The remaining notes are on the crystal's structure and ground state.", "The magnetic order is undecided, since the lowest states are too close to rank with confidence."]}, "run_times": {"this_property": ["r²SCAN single point with independent-particle optics (8 atoms, 768 k-points, 384-point k-mesh for the optics, 131 bands, k·p interpolation between the k-points, spin-polarised): 2.9 min on 4 vCPUs (AMD EPYC)."]}}